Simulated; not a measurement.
{"step": "H2O* + O* → 2 OH*", "covered_by": "Si*, 14 in the cell, or 14.4 a nm²", "face": "CsCl-type RuSi(110)", "about": "Part of a network of reactions for the thermal atomic layer deposition of RuSi on itself. The slab was cut from the crystal at rev-vdW-DF2's lattice (a = 2.931 Å), and is 6.3 Å thick, with its lowest 50% of atoms held and Ru and Si outermost. In rev-vdW-DF2 it had the lowest surface energy of 8 endings of 5 low-index faces that aren't polar, each in its smallest cell, at chemical potentials midway between those of the film's equilibria with its two neighbouring solids. In rev-vdW-DF2's tests of this slab with Cl, CO and an adatom, a finer k-mesh than the energies' moved an energy of adsorption by up to 0.03 eV (1.5%), a wider cell (where the site was the same) by 0.02 eV (1.1%), and more held layers by 0.04 eV (2.2%), where the percentages are of those energies' mean size. The film is taken to be this form of the crystal, though it may grow in another, or be amorphous.", "method": "Plane-wave PAW DFT in our DFT code. rev-vdW-DF2 made the structures and vibrations, from starts that learned potentials proposed, and r²SCAN+rVV10, optB88-vdW and RPBE are single points on those structures. optB88-vdW is close kin to rev-vdW-DF2, so their agreement shows little. RPBE has no dispersion, so it binds large fragments too weakly, to the slab and to each other. A star marks what is adsorbed. Energies are electronic, with no zero-point energy unless they say so. PET-MAD ran with D3 dispersion. The slab is Ru32Si32, with its lowest 32 atoms held, in a cell of 0.97 nm² by 25 Å, with a dipole correction. Its k-mesh is 2×2 shifted for structures and 3×3 for energies, which are extrapolated from a Gaussian smearing of 0.2 eV. Each energy had a search for lower electronic states. rev-vdW-DF2's also tested for a magnet, and the other methods have spin only where it found one. In a bond or a structure the slab's atoms are marked (s) and the layer's (l), and z is from the slab's highest atom under the layer alone. Atoms count as bonded within 1.22 times the sum of their covalent radii plus 0.1 Å, and hollows of different stacking aren't told apart. Wavenumbers are with the slab held still, so by the reduced mass the stretch of a bond to one of its atoms is too low, by up to about half where that atom is much the lighter. The layer is held still too, so the stretch of a heavy atom's bond to one of its light atoms can be several times too low. The layer serves as the surface. Its atoms stay near their places in the lowest arrangement found in which all touch the slab, and none of the slab's moves by over about 1.8 Å. Each energy is taken against that layer alone. Whatever the equation names is added to the whole layer. Whether such a layer would form, or last at a process's temperature, isn't tested here. Each reactant and product is at its lowest found, in a cell of its own with the whole layer.", "the_layer_alone_in_rev-vdW-DF2": {"copies_by_their_bonds": {"Si to 1 Ru and 1 Si": 10, "Si to 2 Ru and 1 Si": 4}, "contacts_of_bonding_length_between_copies": {"Si–Si": 22}}, "search": "The learned potential PET-MAD began 18 scans and 40 guesses with the bonds half made, and refined the lowest. DFT tried 2 of its lowest paths, and a lower one may exist. Moves between sites are taken to be faster than the step.", "known_errors": ["Against 15 barriers of small molecules on Ru, Rh, Ir and NiAl, derived from measurements (three are those of functionals that match molecular beams, one of them RPBE), the mean absolute error was 0.41 eV (46% of the mean size) in rev-vdW-DF2, 0.50 (55%) in r²SCAN+rVV10, 0.35 (39%) in optB88-vdW and 0.16 (18%) in RPBE. On average rev-vdW-DF2 put the 7 from the gas 0.56 eV (77%) too low, the 5 splittings on the surface 0.29 eV (31%) too low and the 3 recombinations 0.28 eV (22%) too high. In rev-vdW-DF2, 29 differences between them of over 0.2 eV (0.87 on average) were 58% off, and 86% had the right sign. So rev-vdW-DF2 missed our pass mark (0.2 eV and 25%, with differences under 50% off and 85% right in sign). RPBE met it. Trends between faces are barely tested. No measured case had a halogen, a precursor or a large ligand, or was on Mo or a silicide.", "That check is of clean faces. Among spectators only two values were checked, water's binding among O on Ru and CO's barrier to burning among O on Rh (with 0.44 of a layer, against the measured 0.5), and the mean absolute error was 0.18 eV (20% of the mean size) in rev-vdW-DF2, 0.33 (37%) in r²SCAN+rVV10, 0.18 (21%) in optB88-vdW and 0.27 (30%) in RPBE. These are too few for a pass.", "A lower arrangement may exist. A fragment that is no step's reactant has seldom had such a start.", "Of 161 random states and tops on covered faces, a search twice as long from another seed found one lower by over 0.1 eV for 29 (18%), by 1.12 eV at most, and only a higher one for 25. It found one for 1 of the 2 that had none.", "In 14 random cases with no spin in the narrower cells, VASP's r²SCAN+rVV10 gave the saddles' heights over their two ends within 0.008 eV of this program's on average (1.0% of their mean size), and 0.04 eV at worst."], "outcome": "The top is a saddle that was converged on DFT's forces, with a negative curvature along its mode. DFT relaxations from its two sides gave the structures before and after it. Those could stop at 0.05 eV/Å, so either may be a shelf and no true minimum.", "top_above_the_reactants_eV": {"covered": {"rev-vdW-DF2": 0.38, "r²SCAN+rVV10": 0.52, "optB88-vdW": 0.36, "RPBE": 0.62, "range": "0.26 eV, 55% of their mean size (0.16 eV without RPBE)"}, "clean": {"rev-vdW-DF2": 0.3, "r²SCAN+rVV10": 0.4, "optB88-vdW": 0.27, "RPBE": 0.35}}, "top_above_the_products_eV": {"covered": {"rev-vdW-DF2": 0.67, "r²SCAN+rVV10": 0.73, "optB88-vdW": 0.54, "RPBE": 1.18, "range": "0.64 eV, 82% of their mean size (0.19 eV without RPBE)"}, "clean": {"rev-vdW-DF2": 0.44, "r²SCAN+rVV10": 0.35, "optB88-vdW": 0.69, "RPBE": 0.83}}, "reaction_energy_eV": {"covered": {"rev-vdW-DF2": -0.29, "r²SCAN+rVV10": -0.21, "optB88-vdW": -0.17, "RPBE": -0.56, "range": "0.39 eV, 127% of their mean size (0.12 eV without RPBE)", "signs": "agree"}, "clean": {"rev-vdW-DF2": -0.14, "r²SCAN+rVV10": 0.05, "optB88-vdW": -0.41, "RPBE": -0.48}}, "rise_of_the_top_from_the_clean_face_eV": {"rev-vdW-DF2": -0.93, "r²SCAN+rVV10": -0.85, "optB88-vdW": -1.04, "RPBE": -0.96, "range": "0.19 eV, 20% of their mean size (0.19 eV without RPBE)", "signs": "agree"}, "rates": {"about": "By transition-state theory, at kT/h over the highest in free energy of the top and the two sides, with no tunnelling, diffusion or count of equivalent paths. Where two fragments meet, a constant is per site, and is to be multiplied by both coverages. The adsorbate's atoms vibrate harmonically on a rigid slab, with imaginary modes and those under 50 cm⁻¹ raised to that, which understates the entropy of what is loosely bound. They leave out the layer's own vibrations and the entropy of its arrangements.", "°C": [200, 300, 400], "forward": {"rev-vdW-DF2_zero_point_change_to_the_top_eV": -0.04, "rev-vdW-DF2_prefactor_over_the_top_at_300_°C_per_s": "1.0e+10", "log10_rate_constant_per_s": {"rev-vdW-DF2": [6.5, 7.0, 7.3], "r²SCAN+rVV10": [5.0, 5.7, 6.3], "optB88-vdW": [6.6, 7.1, 7.5], "RPBE": [3.9, 4.9, 5.5], "range": [2.7, 2.2, 2.0], "range_without_RPBE": [1.6, 1.4, 1.2]}}, "backward": {"rev-vdW-DF2_zero_point_change_to_the_top_eV": -0.06, "rev-vdW-DF2_prefactor_over_the_top_at_300_°C_per_s": "3.9e+11", "log10_rate_constant_per_s": {"rev-vdW-DF2": [5.1, 6.2, 6.9], "r²SCAN+rVV10": [4.5, 5.7, 6.5], "optB88-vdW": [6.6, 7.4, 8.0], "RPBE": [-0.3, 1.7, 3.1], "range": [6.9, 5.7, 4.9], "range_without_RPBE": [2.1, 1.7, 1.5]}}}, "in_rev-vdW-DF2": {"apart": {"H2O*": "no bond to the slab", "O*": "O to 2 Si", "OH*": "O to 1 Si"}, "along_the_path": {"before": {"eV_against_the_top_on_the_structures_mesh": -0.47, "parting_O1–H3_Å": 0.98, "forming_H3–O4_Å": 1.99, "bonded": "O to 2 Si"}, "top": {"eV_against_the_top_on_the_structures_mesh": 0.0, "parting_O1–H3_Å": 1.24, "forming_H3–O4_Å": 1.18, "bonded": "O to 1 Si; O to 2 Si"}, "after": {"eV_against_the_top_on_the_structures_mesh": -0.02, "parting_O1–H3_Å": 1.47, "forming_H3–O4_Å": 1.05, "bonded": "O to 1 Si; O to 2 Si"}}, "at_the_top": {"bonds_to_the_slab_Å": {"O1–Si(l)": [1.86], "O4–Si(l)": [1.77, 1.81]}, "own_bonds_Å": {"O1–H2": 0.98, "O1–H3": 1.24, "H3–O4": 1.18}, "bader_charge_e": -1.68, "bader_charges_e": {"O1": -1.31, "H2": 0.57, "H3": 0.62, "O4": -1.56}, "work_function_eV": {"the_layer_alone": 4.31, "with_it": 3.92}, "wavenumbers_cm-1": "377i 157 233 405 417 485 659 709 807 1406 1457 3632", "structure_Å": "O1 0.00 0.00 4.07; H2 -0.82 -0.07 4.60; H3 0.31 1.18 3.85; O4 0.42 2.20 3.26; Si(l) -0.24 -0.65 2.35; Si(l) -1.02 2.12 2.16; Si(l) 1.85 2.39 2.23"}}, "notes": ["H2O* is bound differently on the clean face (O to 1 Ru), so the two faces' values are of unlike states."], "doubts": ["Some of these results are doubtful; see the notes after them."], "notes_on_the_results": {"doubts": ["OH* moves distant atoms of the slab or the layer by up to 0.98 Å, so its energy may include a change of the face itself.", "In rev-vdW-DF2 1 of 5 starts of OH* didn't stay as they were. The lowest of those left the surface or changed its bonds, 0.45 eV above the given state.", "The top moves distant atoms of the slab or the layer by up to 0.53 Å, so its energy may include a change of the face itself."]}, "run_times": ["a search for a fragment's layers with the learned potential PET-MAD (84 atoms): 1,604 s on 16 vCPUs (AMD EPYC).", "anneals by molecular dynamics, and relaxations with a learned potential, and not DFT (78 atoms): 102 s on one shared H100.", "relaxations with a learned potential, and not DFT (78 atoms): 2 s on one shared H100.", "rev-vdW-DF2 relaxation of a slab in our DFT code, 5 runs (78 atoms): 53 to 93 s each on 16 vCPUs (AMD EPYC, Intel Xeon).", "rev-vdW-DF2 single point on a slab in our DFT code, with a search for lower electronic states, 4 runs (78 to 82 atoms): 32 to 263 s each on 16 vCPUs (AMD EPYC, Intel Xeon).", "a search for a fragment's poses with the learned potential PET-MAD (81 atoms): 278 s on 16 vCPUs (Intel Xeon).", "a search for a step's saddles with the learned potential PET-MAD (82 atoms): 753 s on 16 vCPUs (AMD EPYC).", "rev-vdW-DF2 search for a saddle and its ends in our DFT code, with the learned potential PET-MAD choosing the steps (82 atoms): 478 s on 16 vCPUs (Intel Xeon).", "r²SCAN+rVV10 single point on a slab in our DFT code, with a search for lower electronic states, 2 runs (78 to 82 atoms): 114 to 134 s each on 16 vCPUs (AMD EPYC).", "optB88-vdW single point on a slab in our DFT code, with a search for lower electronic states, 2 runs (78 to 82 atoms): 37 to 64 s each on 16 vCPUs (AMD EPYC, Intel Xeon).", "RPBE single point on a slab in our DFT code, with a search for lower electronic states, 2 runs (78 to 82 atoms): 24 to 26 s each on 16 vCPUs (AMD EPYC).", "rev-vdW-DF2 force constants of an adsorbate by finite differences in our DFT code (82 atoms): 375 s on 16 vCPUs (Intel Xeon)."]}